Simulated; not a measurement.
{"molecule": "LaMe2", "what": "How dimethyllanthanum ionises, takes up an electron and breaks into ions, in the gas", "formula": "C2H6La", "ligands": {"Me": "methyl"}, "about": "Each species is calculated as one molecule in vacuum, in its lowest form found. Molecules are chosen to fill series, and some have never been made.", "series": ["The ions of MMe2, in the gas", "The ions of LaX2, in the gas", "The ions of LaMeₙ, in the gas", "Ions by the loss of Me from MMe2, in the gas", "Ions by the loss of X from LaX2, in the gas", "Ions by the loss of Me from LaMeₙ, in the gas"], "method": {"program": "PySCF 2.15.1, with density fitting. Our own code converges most of its orbitals, by direct minimisation, moves the atoms, and does some of its sums in a faster order.", "structures": "Relaxed in ωB97X-D3(BJ) and def2-TZVP (def2-SVP on C and H past 12 atoms), with core potentials beyond Kr, and with diffuse s and p functions for an anion. Differences of its forces gave the harmonic vibrations. Hirshfeld's charges and spins rest on spherical, spin-restricted Hartree–Fock atoms in their ground configurations, with fractional fillings.", "search": "A neutral's shapes, conformers and spins were searched with the learned potential OrbMol-v2, and then with DFT. Each ion was relaxed in its likely spins, first in def2-SVP, from the neutral's structure, from forms that the potential proposed and, with up to 8 atoms, from stretched and bent ones. It's the lowest form that any start reached, even if its bonds changed. Other isomers weren't searched for, and may lie lower.", "energies": "Differences of single points on those structures, with all electrons and scalar relativity (X2C), in x2c-TZVPPall with diffuse s, p and d functions (on H, x2c-TZVPall with a diffuse s). Each electronic state is the lowest found in ωB97X-D3(BJ), and the other methods start from it. Open shells are unrestricted, and so is a singlet where that was found to lower it. The main method is ωB97M-V, whose VV10 term is added after convergence, and B2GP-PLYP is a double hybrid. Each species has the spin that is lowest in ωB97M-V, unless all three other functionals put another lower. PBE0, and r²SCAN more so, tend to spread a hole or an extra electron too widely, which makes such ions too stable. An anion counts only if it holds its electron, in ωB97M-V and at its own structure, since the energy of one that doesn't depends on the basis.", "CCSD(T)": "On BHandHLYP's determinant of the same state, in x2c-QZVPPall with diffuse s to f functions (on H, x2c-TZVPPall with diffuse s and p). The empty orbitals are cut to the natural ones with fillings over about 10⁻⁴, and MP2 adds the rest. The valence is correlated, with the outer core of groups 1 to 12 and the filled d shell of groups 13 and 14. It isn't extrapolated to a complete basis.", "shared_terms": "Every method's value includes the same spin–orbit shift, from two-component X2C with Boettger's screening, in a split-valence basis, with 30% exact and 70% non-collinear Slater exchange, whose spin part is scaled where a transition metal's spin would otherwise change. In tests that scaling itself lowered a state by up to 0.14 eV (2% of an ionisation energy), and which states had it isn't recorded. The shift can also miss much of a degenerate level's lowering, which matters most in small radicals of heavy metals. Adiabatic values and thresholds are for 0 K, with the same unscaled zero-point energies. Vertical ones have none. An affinity is positive where the anion lies below the neutral.", "neutrals_whose_search_was_refined_in_PBE0-D3(BJ)_in_dft": ["LaMe2", "CH3"]}, "checks_against_measurements": ["On 24 measured vertical ionisation energies of transition metals' compounds (d⁰ and d¹⁰ halides and oxides, metallocenes and two carbonyls), ωB97M-V is off by a mean of 0.22 eV (2.3%), which passes the limit of 5% that was set beforehand, as do its trends. It had no case like this one, so this counts as unchecked.", "On 23 measured adiabatic ionisation energies of transition metals' compounds (small oxides, carbonyls, Cp compounds and three monofluorides), ωB97M-V is off by a mean of 0.22 eV (2.9%), which passes the limit of 5% that was set beforehand, as do its trends. It had no case like this one, so this counts as unchecked.", "On 36 measured adiabatic electron affinities of transition metals' compounds (mostly oxides and carbonyls, with only two halides), ωB97M-V is off by a mean of 0.20 eV (9.8%), which passes the limit of 12% that was set beforehand, as do its trends. It had no case like this one, so this counts as unchecked.", "On 14 measured vertical detachment energies (two thirds of them of metal halides' closed-shell anions), ωB97M-V is off by a mean of 0.13 eV (2.7%), but that is too few to judge. It gave no value for 1 more. Its mean signed error is -2.0%, and its largest is 0.22 eV. Its differences between related molecules are 17% off, and 5 of the 5 that are clearly not zero have the right sign. The other methods' mean errors are PBE0-D3(BJ) 11.1% on 14, r²SCAN-D4 15.0% on 14, B2GP-PLYP-D3(BJ) 5.4% on 14, CCSD(T) 1.2% on 14.", "On 16 measured thresholds of dissociative ionisation (of halomethanes, three hydrides and three carbonyls), ωB97M-V is off by a mean of 0.25 eV (2.1%), which passes the limit of 3% that was set beforehand, as do its trends. It had no case like this one, so this counts as unchecked.", "Vertical affinities and the other thresholds have no check of their own."], "check_of_the_search": "120 of these molecules, of up to 25 atoms, were drawn at random and calculated again from other starts, with twice the search. Of 63 main-group ones, 59 kept their ionisation energies and adiabatic affinity within 0.05 eV (about 0.5% of an ionisation energy), and in 1 a value changed by over 0.2 eV or only one search found the ion. Of 57 with a transition metal, 54 kept their ionisation energies and adiabatic affinity within 0.05 eV (about 0.5% of an ionisation energy), and in none a value changed by over 0.2 eV or only one search found the ion.", "check_in_a_second_code": "Psi4 1.11 repeated ωB97M-V's single points for 56 small molecules drawn at random, from its own first guess and with no search for the electronic state. Of 99 adiabatic ionisation energies and affinities, 88 agree within 0.02 eV (about 0.2% of an ionisation energy, or 1% of an affinity), and 9 differ by over 0.1 eV. In 8 of those Psi4's total energies are the higher, as they would be if it stopped in a higher state. The median difference is 0.3 meV. ", "doubts": ["Some of these results are doubtful; see the notes after them."], "ionisation": {"vertical_ionisation_energy": {"eV": {"ωB97M-V": 5.24, "PBE0-D3(BJ)": 5.35, "r²SCAN-D4": 5.34, "B2GP-PLYP-D3(BJ)": 5.34, "CCSD(T)": 5.34}, "agreement": "They agree on its sign, and span 0.11 eV (2% of ωB97M-V's).", "of_which_eV": {"spin–orbit": 0.0}}, "adiabatic_ionisation_energy": {"eV": {"ωB97M-V": 5.11, "PBE0-D3(BJ)": 5.21, "r²SCAN-D4": 5.2, "B2GP-PLYP-D3(BJ)": 5.23, "CCSD(T)": 5.21}, "agreement": "They agree on its sign, and span 0.12 eV (2% of ωB97M-V's).", "of_which_eV": {"zero-point": 0.01, "spin–orbit": 0.0}}, "the_ion's_relaxation_from_the_neutral's_structure_in_ωB97M-V_eV": -0.14, "the_orbital_that_is_emptied_in_ωB97M-V": {"percent_on": {"La 6s": 60, "La 5d": 31, "beyond the free atoms' filled and partly filled shells": 8}, "rms_radius_Å": 2.3, "without_that_electron_it_is_a": "singlet"}}, "attachment": {"vertical_electron_affinity": {"eV": {"ωB97M-V": 0.77, "PBE0-D3(BJ)": 0.68, "r²SCAN-D4": 0.57, "B2GP-PLYP-D3(BJ)": 0.76, "CCSD(T)": 0.96}, "agreement": "They agree on its sign, and span 0.39 eV (51% of ωB97M-V's).", "of_which_eV": {"spin–orbit": 0.01}}, "adiabatic_electron_affinity": {"eV": {"ωB97M-V": 0.81, "PBE0-D3(BJ)": 0.71, "r²SCAN-D4": 0.59, "B2GP-PLYP-D3(BJ)": 0.81, "CCSD(T)": 1.01}, "agreement": "They agree on its sign, and span 0.42 eV (52% of ωB97M-V's).", "of_which_eV": {"zero-point": 0.03, "spin–orbit": 0.02}}, "anion's_vertical_detachment_energy": {"eV": {"ωB97M-V": 0.81, "PBE0-D3(BJ)": 0.72, "r²SCAN-D4": 0.61, "B2GP-PLYP-D3(BJ)": 0.81, "CCSD(T)": 1.01}, "agreement": "They agree on its sign, and span 0.40 eV (49% of ωB97M-V's).", "of_which_eV": {"spin–orbit": 0.01}}, "the_ion's_relaxation_from_the_neutral's_structure_in_ωB97M-V_eV": 0.0, "the_extra_electron's_orbital_in_the_relaxed_anion_in_ωB97M-V": {"percent_on": {"La 6s": 67, "La 5d": 19, "beyond the free atoms' filled and partly filled shells": 13}, "rms_radius_Å": 3.0, "without_that_electron_it_is_a": "doublet"}}, "breaking": {"a_threshold_is": "The least energy that an electron has to bring, for two parts at rest in their lowest forms. An ion can appear later than that, since no barrier or rate of breaking is calculated, and attachment happens only at the molecule's resonances, which aren't calculated either. A negative threshold means that the step gives out energy. To break a bond into neutrals or an ion pair, an electron usually has to excite the molecule first, which can take several eV more than the energy given. Only the breaks that are listed were calculated, and another, such as one within a ligand or the loss of H2 or HX, may need less.", "breaks": [{"parts": [{"species": "LaMe", "name": "methyllanthanum", "spins": {"LaMe": "singlet", "LaMe⁺": "doublet", "LaMe⁻": "doublet"}, "in_ωB97M-V_eV": {"adiabatic ionisation energy": 5.35, "adiabatic electron affinity": 0.53}}, {"species": "CH3", "name": "methyl radical", "spins": {"CH3": "doublet", "CH3⁺": "singlet", "CH3⁻": "singlet"}, "in_ωB97M-V_eV": {"adiabatic ionisation energy": 9.74, "adiabatic electron affinity": 0.05}}], "thresholds": [{"bond dissociation energy at 0 K": "LaMe2 → LaMe + CH3", "eV": {"ωB97M-V": 2.51, "PBE0-D3(BJ)": 2.55, "r²SCAN-D4": 2.41, "B2GP-PLYP-D3(BJ)": 2.5, "CCSD(T)": 2.39}, "agreement": "They agree on its sign, and span 0.16 eV (6% of ωB97M-V's).", "of_which_eV": {"zero-point": -0.12, "spin–orbit": -0.01}}, {"dissociative ionisation": "e⁻ + LaMe2 → LaMe⁺ + CH3 + 2 e⁻", "eV": {"ωB97M-V": 7.86, "PBE0-D3(BJ)": 7.91, "r²SCAN-D4": 7.81, "B2GP-PLYP-D3(BJ)": 7.95, "CCSD(T)": 7.95}, "agreement": "They agree on its sign, and span 0.14 eV (2% of ωB97M-V's).", "of_which_eV": {"zero-point": -0.13, "spin–orbit": 0.0}, "dissociation_energy_of_LaMe2⁺_into_these_in_ωB97M-V_eV": 2.76}, {"dissociative ionisation": "e⁻ + LaMe2 → LaMe + CH3⁺ + 2 e⁻", "eV": {"ωB97M-V": 12.24, "PBE0-D3(BJ)": 12.54, "r²SCAN-D4": 12.56, "B2GP-PLYP-D3(BJ)": 12.27, "CCSD(T)": 12.2}, "agreement": "They agree on its sign, and span 0.36 eV (3% of ωB97M-V's).", "of_which_eV": {"zero-point": -0.08, "spin–orbit": -0.01}, "dissociation_energy_of_LaMe2⁺_into_these_in_ωB97M-V_eV": 7.14}, {"dissociative attachment": "e⁻ + LaMe2 → LaMe⁻ + CH3", "eV": {"ωB97M-V": 1.98, "PBE0-D3(BJ)": 1.92, "r²SCAN-D4": 1.78, "B2GP-PLYP-D3(BJ)": 1.97, "CCSD(T)": 1.74}, "agreement": "They agree on its sign, and span 0.24 eV (12% of ωB97M-V's).", "of_which_eV": {"zero-point": -0.15, "spin–orbit": -0.08}, "dissociation_energy_of_LaMe2⁻_into_these_in_ωB97M-V_eV": 2.78}, {"dissociative attachment": "e⁻ + LaMe2 → LaMe + CH3⁻", "eV": {"ωB97M-V": 2.46, "PBE0-D3(BJ)": 2.62, "r²SCAN-D4": 2.54, "B2GP-PLYP-D3(BJ)": 2.55, "CCSD(T)": 2.34}, "agreement": "They agree on its sign, and span 0.28 eV (11% of ωB97M-V's).", "of_which_eV": {"zero-point": -0.15, "spin–orbit": -0.01}, "dissociation_energy_of_LaMe2⁻_into_these_in_ωB97M-V_eV": 3.26}, {"ion pair": "e⁻ + LaMe2 → LaMe⁺ + CH3⁻ + e⁻", "eV": {"ωB97M-V": 7.81, "PBE0-D3(BJ)": 7.98, "r²SCAN-D4": 7.94, "B2GP-PLYP-D3(BJ)": 8.0, "CCSD(T)": 7.9}, "agreement": "They agree on its sign, and span 0.19 eV (2% of ωB97M-V's).", "of_which_eV": {"zero-point": -0.17, "spin–orbit": 0.0}}]}], "notes": ["In ωB97M-V the lowest dissociative ionisation here is e⁻ + LaMe2 → LaMe⁺ + CH3 + 2 e⁻, at 7.86 eV. It's the lowest in the other methods too.", "In ωB97M-V the lowest dissociative attachment here is e⁻ + LaMe2 → LaMe⁻ + CH3, at 1.98 eV. It's the lowest in the other methods too."]}, "structures": [{"species": "LaMe2", "spin": "doublet", "⟨S²⟩_in_ωB97M-V": 0.75, "in_ωB97X-D3(BJ)": {"parts": [{"part": "La", "count": 1, "Hirshfeld_charge_e": 0.65, "Hirshfeld_spin": 0.96}, {"part": "Me", "count": 2, "distances_Å": {"La–C": 2.485}, "Hirshfeld_charge_e": -0.33, "Hirshfeld_spin": 0.02}], "angles_degrees": {"C–La–C": [109]}, "zero_point_energy_eV": 1.809, "atoms_Å": "La 0.000 0.000 0.000; C 1.079 1.334 -1.798; H 0.783 0.995 -2.804; H 2.178 1.297 -1.774; H 0.808 2.401 -1.744; C 1.752 -1.089 1.386; H 1.695 -0.786 2.444; H 1.668 -2.188 1.377; H 2.777 -0.859 1.059"}}, {"species": "LaMe2⁺", "spin": "singlet", "spins_relaxed": ["singlet", "triplet"], "starts_relaxed": {"by the learned potential": 18, "by DFT": 3}, "in_ωB97X-D3(BJ)": {"parts": [{"part": "La", "count": 1, "Hirshfeld_charge_e": 1.39}, {"part": "Me", "count": 2, "distances_Å": {"La–C": 2.405}, "Hirshfeld_charge_e": -0.19}], "angles_degrees": {"C–La–C": [105]}, "zero_point_energy_eV": 1.818, "atoms_Å": "La 0.000 0.000 0.000; C 1.118 1.281 -1.700; H 0.858 0.952 -2.719; H 2.213 1.215 -1.624; H 0.869 2.353 -1.657; C 1.755 -1.012 1.296; H 1.730 -0.707 2.354; H 1.700 -2.112 1.299; H 2.755 -0.752 0.923"}}, {"species": "LaMe2⁻", "spin": "singlet", "spins_relaxed": ["singlet", "triplet"], "electronic_energies_of_other_low_spins_over_this_one_eV": {"triplet": {"ωB97M-V": 0.53, "PBE0-D3(BJ)": 0.23, "r²SCAN-D4": 0.09, "B2GP-PLYP-D3(BJ)": 0.44}}, "starts_relaxed": {"by the learned potential": 28, "by DFT": 4}, "in_ωB97X-D3(BJ)": {"parts": [{"part": "La", "count": 1, "Hirshfeld_charge_e": -0.13}, {"part": "Me", "count": 2, "distances_Å": {"La–C": 2.531}, "Hirshfeld_charge_e": -0.43}], "angles_degrees": {"C–La–C": [113]}, "zero_point_energy_eV": 1.775, "atoms_Å": "La 0.000 0.000 0.000; C 1.032 1.392 -1.844; H 0.690 1.039 -2.832; H 2.133 1.402 -1.877; H 0.710 2.445 -1.759; C 1.733 -1.131 1.457; H 1.615 -0.820 2.509; H 1.596 -2.227 1.436; H 2.784 -0.941 1.188"}}], "notes_on_the_results": {"doubts": ["In the reference determinant of B2GP-PLYP-D3(BJ), LaMe⁻ is a mixture of spins (⟨S²⟩ is 0.97, against 0.75 for a pure doublet), which makes B2GP-PLYP-D3(BJ) less sure."]}, "run_times": ["ωB97X-D3(BJ) relaxations of a neutral species, with its vibrations, and its single points in four functionals and with spin–orbit coupling, and its ions at that structure, its Hartree–Fock orbitals and its dipole in small fields, in PySCF, 3 runs (4 to 9 atoms): 35 to 499 s each on 4 vCPUs (AMD EPYC).", "CCSD(T) in a quadruple-zeta basis, in PySCF, 3 runs (9 atoms): 62 to 574 s each on 8 vCPUs (AMD EPYC).", "search over the ions' shapes, conformers and spins, with the learned potential OrbMol-v2, 3 runs (4 to 9 atoms): 15 to 26 s each on 4 vCPUs (AMD EPYC).", "ωB97X-D3(BJ) relaxations of a cation, with its vibrations, and its single points in four functionals and with spin–orbit coupling, in PySCF, 3 runs (4 to 9 atoms): 17 to 359 s each on 4 vCPUs (AMD EPYC).", "ωB97X-D3(BJ) relaxations of an anion, with its vibrations, and its single points in four functionals and with spin–orbit coupling, in PySCF, 3 runs (4 to 9 atoms): 29 to 690 s each on 4 vCPUs (AMD EPYC).", "search over shapes, conformers and spins, with the learned potential OrbMol-v2 (5 atoms): 13 s on 4 vCPUs (AMD EPYC).", "CCSD(T) in a quadruple-zeta basis, in PySCF, 6 runs (4 to 5 atoms): 9 to 333 s each on 4 vCPUs (AMD EPYC, Intel Xeon)."]}